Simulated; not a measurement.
{"formula": "PdF4", "space_group": "Fdd2", "property": "orbital make-up of the electronic states", "method": {"name": "r²SCAN, with Löwdin's projections of the states", "program": "our DFT code", "known_error": "In our tests on 61 crystals, our DFT code and VASP agreed within 0.05 eV on a centre and 1 point on a share nine times in ten, but another choice of orbitals often changes a share by 10 to 60% of itself, and typically moves a centre by 0.1 eV, or by 0.3 for an early metal's d and 0.7 for a metal's p."}, "notes": ["Our DFT code projects the states on free atoms' orbitals, made orthogonal by Löwdin's method, and our own script averages over energy, so counts and shares are approximate.", "A shell's centre is the mean energy of the middle 80% of its filled states, over all its element's atoms, and its marks are the means around their 10% and 90% points. Its count includes its share of the bonds, so a formally empty shell has one too.", "What a shell has below the lowest energy that is counted, as in the 2s bands of N, O and F, is left out, so its count can be short.", "Energies are from the valence-band top, and states are counted down to −12 eV. A shell may have gaps between its marks, so its centre is a mean and needn't be a level. Weight in a distant band can pull a mark far out, and the centre too.", "The shares of the highest filled and the lowest empty state are means over any states that are degenerate with them. Those within 0.3 eV can differ, since a flatter band nearby can outweigh that state.", "The rest of the states lies in shells that aren't named, such as most elements' outer s, or in no orbital, as between the atoms. Most metals' empty p shells aren't projected on, so their neighbours' counts and shares take in part of that weight.", "The remaining notes are on the crystal's structure and ground state.", "In our tests on compounds of Rh, Ir, Pd, Pt or Au with oxygen or a halogen, the gap in r²SCAN was typically 30 to 50% narrower than HSE06's, which may itself be too wide."], "structure": {"cell": {"a": 9.159, "b": 9.426, "c": 5.794}, "sites": [["Pd", "8a", 0, 0, 0], ["F", "16b", 0.1132, 0.0894, 0.7807], ["F", "16b", 0.1144, 0.0915, 0.2589]], "relaxed_in": "r²SCAN", "starting_structure": "a measured one from the Crystallography Open Database"}, "values": {"filled_shells": {"Pd 4d": {"electrons_per_atom": 7.6, "centre_eV": -3.75, "lower_mark_eV": -6.6, "upper_mark_eV": -0.5}, "F 2p": {"electrons_per_atom": 5.4, "centre_eV": -3.06, "lower_mark_eV": -6.0, "upper_mark_eV": -0.6}}, "shares_within_0.3_eV_of_the_valence_band_top_percent": {"F 2p": 70, "Pd 4d": 29, "the rest": 1}, "shares_within_0.3_eV_of_the_conduction_band_bottom_percent": {"Pd 4d": 51, "F 2p": 43, "the rest": 6}, "shares_of_the_highest_filled_state_percent": {"F 2p": 72, "Pd 4d": 27, "the rest": 1}, "shares_of_the_lowest_empty_state_percent": {"Pd 4d": 51, "F 2p": 43, "the rest": 6}}, "ground_state": {"method": "r²SCAN", "program": "our DFT code", "energy_above_hull_meV_per_atom": 0, "magnetic_order": "none"}, "run_times": {"this_property": ["Our DFT code, r²SCAN single point with density of states (10 atoms, 6×6×6 k-mesh, 13×13×13 k-mesh for the density of states): 27 s on 16 vCPUs (AMD EPYC)."]}}